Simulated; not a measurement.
{"material": "amorphous Ga₀.₈Ti₀.₂O₁.₆ on 4H-SiC", "family": "amorphous insulators on GaN and silicon carbide", "design": {"channel": "4H-SiC", "host": "Ga", "guest": "Ti", "share": 0.2, "nitrogen": 0}, "what": "one periodic stack of amorphous Ga₀.₈Ti₀.₂O₁.₆ and 4H-SiC(0001), with two interfaces", "formula": "Ga32Ti8C120H24O76Si120", "method": "Quenched from the melt with the learned potential PET-MAD, and partly relaxed in r²SCAN with the channel's inner planes held. The barriers use this stack's line-up, HSE06 edges for the channel, and dielectric-dependent PBE0 edges for the vibrating glass. The channel is two mirrored halves, whose backs are capped with hydrogen and face each other across a gap.", "check_against_measurements": {"summary": "Barriers for holes were compared with 18 photoemission values from three groups, mostly of simple oxides on GaN. A change of insulator within one group's values was 0.63 eV off, against 1.03 eV for predicting no change, but among the metal oxides alone it was hardly better than predicting no change. Barriers for electrons failed the same check (1.6 eV off, no better than no change), and oxynitrides, the interface's own dipole and the other properties are unchecked.", "properties": {"barrier for holes": {"bar": "missed, with an error in a change of 0.63 eV, where 0.5 was allowed and predicting no change gives 1.03", "least_change_taken_as_resolved": "0.65 eV"}}, "failed": {"barrier for electrons": "an error in a change of 1.63 eV, against a bar of 0.50 and 1.60 for predicting no change"}}, "known_limit": "Against 12 measured cases on GaN and SiC, ten of this method's conduction edges were within about 0.8 eV, as often high as low. MgO's was about 3 eV too low, and that of an oxide of Al and Ti 1.5 eV too high. So a change in the barrier for electrons between insulators was no better than predicting none.", "caveats": ["By our own rule, a cell is partly crystallised if its cations' strongest Bragg peak is over half a perfect crystal's. Glassy ones have 0.15 to 0.4 of it, and some lie between.", "The hybrid's gaps of these glasses can miss those of real films by about 2 eV either way. Silica's is 9.9 eV against a measured 8.9 (Afanas'ev and Stesmans, 2000), and MgO's barriers on GaN are 2.3 eV for holes and 0.1 for electrons, against a measured 1.2 and 2.8 (Supardan and colleagues, 2019)."], "quench_ps": 14.7, "partly_crystallised": false, "strongest_bragg_peak_of_the_cations": 0.288, "barriers_ev": {"electrons": -0.271, "holes": 2.147}, "r2scan_gap_at_one_k_point_ev": 1.845, "largest_force_left_ev_angstrom": 0.196, "structure_from_learned_potential": {"lattice_angstrom": [[9.228, 5.328, 0.0], [-9.228, 5.328, 0.0], [0.0, 0.0, 42.926]], "sites_fractional": [["Si", 0.0005, 0.5, 0.638], ["Si", 0.1654, 0.8318, 0.6374], ["Si", 0.996, 0.9952, 0.6381], ["Si", 0.1664, 0.332, 0.6375], ["Si", 0.3329, 0.6658, 0.6377], ["Si", 0.3289, 0.1653, 0.6386], ["Si", 0.499, 0.4991, 0.6385], ["Si", 0.6658, 0.8293, 0.6401], ["Si", 0.497, 0.9971, 0.6388], ["Si", 0.6628, 0.3329, 0.64], ["Si", 0.833, 0.664, 0.6383], ["Si", 0.8318, 0.1654, 0.6401], ["C", 0.1672, 0.6665, 0.6232], ["C", 0.3314, 0.9998, 0.6239], ["C", 0.1624, 0.1636, 0.6237], ["C", 0.3335, 0.4998, 0.6235], ["C", 0.5009, 0.8314, 0.6243], ["C", 0.4963, 0.3318, 0.6242], ["C", 0.6664, 0.6647, 0.6242], ["C", 0.8301, 0.9972, 0.6248], ["C", 0.6647, 0.1659, 0.6253], ["C", 0.8325, 0.4978, 0.6242], ["C", 0.9986, 0.8306, 0.6233], ["C", 0.9989, 0.3322, 0.6242], ["Si", 0.1668, 0.6667, 0.5795], ["Si", 0.3332, 0.0005, 0.5798], ["Si", 0.1657, 0.166, 0.5797], ["Si", 0.3337, 0.5001, 0.5796], ["Si", 0.5005, 0.833, 0.5801], ["Si", 0.4994, 0.333, 0.5801], ["Si", 0.6666, 0.6664, 0.5801], ["Si", 0.8323, 0.9993, 0.5803], ["Si", 0.6664, 0.1667, 0.5806], ["Si", 0.8331, 0.4995, 0.5801], ["Si", 0.9997, 0.8327, 0.5796], ["Si", 0.9994, 0.333, 0.58], ["C", 0.1667, 0.5, 0.5652], ["C", 0.3333, 0.8333, 0.5652], ["C", 0.1667, 1.0, 0.5652], ["C", 0.3333, 0.3333, 0.5652], ["C", 0.5, 0.6667, 0.5652], ["C", 0.5, 0.1667, 0.5652], ["C", 0.6667, 0.5, 0.5652], ["C", 0.8333, 0.8333, 0.5652], ["C", 0.6667, 1.0, 0.5652], ["C", 0.8333, 0.3333, 0.5652], ["C", 0.0, 0.6667, 0.5652], ["C", 0.0, 0.1667, 0.5652], ["Si", 0.1667, 0.5, 0.5211], ["Si", 0.3333, 0.8333, 0.5211], ["Si", 0.1667, 1.0, 0.5211], ["Si", 0.3333, 0.3333, 0.5211], ["Si", 0.5, 0.6667, 0.5211], ["Si", 0.5, 0.1667, 0.5211], ["Si", 0.6667, 0.5, 0.5211], ["Si", 0.8333, 0.8333, 0.5211], ["Si", 0.6667, 1.0, 0.5211], ["Si", 0.8333, 0.3333, 0.5211], ["Si", 0.0, 0.6667, 0.5211], ["Si", 0.0, 0.1667, 0.5211], ["C", 0.1667, 0.6667, 0.5064], ["C", 0.3333, 0.0, 0.5064], ["C", 0.1667, 0.1667, 0.5064], ["C", 0.3333, 0.5, 0.5064], ["C", 0.5, 0.8333, 0.5064], ["C", 0.5, 0.3333, 0.5064], ["C", 0.6667, 0.6667, 0.5064], ["C", 0.8333, 0.0, 0.5064], ["C", 0.6667, 0.1667, 0.5064], ["C", 0.8333, 0.5, 0.5064], ["C", 0.0, 0.8333, 0.5064], ["C", 0.0, 0.3333, 0.5064], ["Si", 0.1667, 0.6667, 0.4624], ["Si", 0.3333, 0.0, 0.4624], ["Si", 0.1667, 0.1667, 0.4624], ["Si", 0.3333, 0.5, 0.4624], ["Si", 0.5, 0.8333, 0.4624], ["Si", 0.5, 0.3333, 0.4624], ["Si", 0.6667, 0.6667, 0.4624], ["Si", 0.8333, 0.0, 0.4624], ["Si", 0.6667, 0.1667, 0.4624], ["Si", 0.8333, 0.5, 0.4624], ["Si", 0.0, 0.8333, 0.4624], ["Si", 0.0, 0.3333, 0.4624], ["C", 1.0, 0.5, 0.4479], ["C", 0.1667, 0.8333, 0.4479], ["C", 0.0, 0.0, 0.4479], ["C", 0.1667, 0.3333, 0.4479], ["C", 0.3333, 0.6667, 0.4479], ["C", 0.3333, 0.1667, 0.4479], ["C", 0.5, 0.5, 0.4479], ["C", 0.6667, 0.8333, 0.4479], ["C", 0.5, 1.0, 0.4479], ["C", 0.6667, 0.3333, 0.4479], ["C", 0.8333, 0.6667, 0.4479], ["C", 0.8333, 0.1667, 0.4479], ["Si", 1.0, 0.5, 0.4038], ["Si", 0.1667, 0.8333, 0.4038], ["Si", 0.0, 0.0, 0.4038], ["Si", 0.1667, 0.3333, 0.4038], ["Si", 0.3333, 0.6667, 0.4038], ["Si", 0.3333, 0.1667, 0.4038], ["Si", 0.5, 0.5, 0.4038], ["Si", 0.6667, 0.8333, 0.4038], ["Si", 0.5, 1.0, 0.4038], ["Si", 0.6667, 0.3333, 0.4038], ["Si", 0.8333, 0.6667, 0.4038], ["Si", 0.8333, 0.1667, 0.4038], ["C", 0.1667, 0.6667, 0.3891], ["C", 0.3333, 0.0, 0.3891], ["C", 0.1667, 0.1667, 0.3891], ["C", 0.3333, 0.5, 0.3891], ["C", 0.5, 0.8333, 0.3891], ["C", 0.5, 0.3333, 0.3891], ["C", 0.6667, 0.6667, 0.3891], ["C", 0.8333, 0.0, 0.3891], ["C", 0.6667, 0.1667, 0.3891], ["C", 0.8333, 0.5, 0.3891], ["C", 0.0, 0.8333, 0.3891], ["C", 0.0, 0.3333, 0.3891], ["H", 0.1667, 0.6667, 0.3642], ["H", 0.3333, 0.0, 0.3642], ["H", 0.1667, 0.1667, 0.3642], ["H", 0.3333, 0.5, 0.3642], ["H", 0.5, 0.8333, 0.3642], ["H", 0.5, 0.3333, 0.3642], ["H", 0.6667, 0.6667, 0.3642], ["H", 0.8333, 0.0, 0.3642], ["H", 0.6667, 0.1667, 0.3642], ["H", 0.8333, 0.5, 0.3642], ["H", 0.0, 0.8333, 0.3642], ["H", 0.0, 0.3333, 0.3642], ["Si", 0.9993, 0.5035, 0.0004], ["Si", 0.1654, 0.8357, 0.0015], ["Si", 0.9991, 0.0099, 0.997], ["Si", 0.1718, 0.3396, 0.9991], ["Si", 0.3366, 0.6699, 0.0001], ["Si", 0.3287, 0.1639, 0.9986], ["Si", 0.504, 0.5031, 0.9985], ["Si", 0.6677, 0.8413, 0.9983], ["Si", 0.4966, 0.9982, 0.9993], ["Si", 0.6654, 0.3351, 0.0012], ["Si", 0.8341, 0.6733, 0.9999], ["Si", 0.8327, 0.1695, 0.0006], ["C", 0.1671, 0.6681, 0.0145], ["C", 0.3329, 0.002, 0.0146], ["C", 0.1666, 0.1705, 0.0137], ["C", 0.3371, 0.5035, 0.0142], ["C", 0.5007, 0.8358, 0.0149], ["C", 0.4972, 0.3331, 0.0137], ["C", 0.6668, 0.6718, 0.0135], ["C", 0.834, 0.004, 0.0142], ["C", 0.6648, 0.1672, 0.0144], ["C", 0.833, 0.5035, 0.0151], ["C", 0.0001, 0.8412, 0.014], ["C", 0.002, 0.3371, 0.0138], ["Si", 0.1667, 0.6667, 0.0587], ["Si", 0.3334, 0.0006, 0.0586], ["Si", 0.1664, 0.167, 0.058], ["Si", 0.3343, 0.5006, 0.0583], ["Si", 0.5004, 0.8337, 0.0585], ["Si", 0.499, 0.3332, 0.0582], ["Si", 0.6664, 0.6677, 0.0579], ["Si", 0.8337, 0.0003, 0.0582], ["Si", 0.666, 0.1662, 0.0586], ["Si", 0.8334, 0.5007, 0.0588], ["Si", 0.9997, 0.8355, 0.0582], ["Si", 0.0006, 0.334, 0.0584], ["C", 0.1667, 0.5, 0.0732], ["C", 0.3333, 0.8333, 0.0732], ["C", 0.1667, 1.0, 0.0732], ["C", 0.3333, 0.3333, 0.0732], ["C", 0.5, 0.6667, 0.0732], ["C", 0.5, 0.1667, 0.0732], ["C", 0.6667, 0.5, 0.0732], ["C", 0.8333, 0.8333, 0.0732], ["C", 0.6667, 1.0, 0.0732], ["C", 0.8333, 0.3333, 0.0732], ["C", 0.0, 0.6667, 0.0732], ["C", 0.0, 0.1667, 0.0732], ["Si", 0.1667, 0.5, 0.1173], ["Si", 0.3333, 0.8333, 0.1173], ["Si", 0.1667, 1.0, 0.1173], ["Si", 0.3333, 0.3333, 0.1173], ["Si", 0.5, 0.6667, 0.1173], ["Si", 0.5, 0.1667, 0.1173], ["Si", 0.6667, 0.5, 0.1173], ["Si", 0.8333, 0.8333, 0.1173], ["Si", 0.6667, 1.0, 0.1173], ["Si", 0.8333, 0.3333, 0.1173], ["Si", 0.0, 0.6667, 0.1173], ["Si", 0.0, 0.1667, 0.1173], ["C", 0.1667, 0.6667, 0.132], ["C", 0.3333, 0.0, 0.132], ["C", 0.1667, 0.1667, 0.132], ["C", 0.3333, 0.5, 0.132], ["C", 0.5, 0.8333, 0.132], ["C", 0.5, 0.3333, 0.132], ["C", 0.6667, 0.6667, 0.132], ["C", 0.8333, 0.0, 0.132], ["C", 0.6667, 0.1667, 0.132], ["C", 0.8333, 0.5, 0.132], ["C", 0.0, 0.8333, 0.132], ["C", 0.0, 0.3333, 0.132], ["Si", 0.1667, 0.6667, 0.176], ["Si", 0.3333, 0.0, 0.176], ["Si", 0.1667, 0.1667, 0.176], ["Si", 0.3333, 0.5, 0.176], ["Si", 0.5, 0.8333, 0.176], ["Si", 0.5, 0.3333, 0.176], ["Si", 0.6667, 0.6667, 0.176], ["Si", 0.8333, 0.0, 0.176], ["Si", 0.6667, 0.1667, 0.176], ["Si", 0.8333, 0.5, 0.176], ["Si", 0.0, 0.8333, 0.176], ["Si", 0.0, 0.3333, 0.176], ["C", 1.0, 0.5, 0.1905], ["C", 0.1667, 0.8333, 0.1905], ["C", 0.0, 0.0, 0.1905], ["C", 0.1667, 0.3333, 0.1905], ["C", 0.3333, 0.6667, 0.1905], ["C", 0.3333, 0.1667, 0.1905], ["C", 0.5, 0.5, 0.1905], ["C", 0.6667, 0.8333, 0.1905], ["C", 0.5, 1.0, 0.1905], ["C", 0.6667, 0.3333, 0.1905], ["C", 0.8333, 0.6667, 0.1905], ["C", 0.8333, 0.1667, 0.1905], ["Si", 1.0, 0.5, 0.2346], ["Si", 0.1667, 0.8333, 0.2346], ["Si", 0.0, 0.0, 0.2346], ["Si", 0.1667, 0.3333, 0.2346], ["Si", 0.3333, 0.6667, 0.2346], ["Si", 0.3333, 0.1667, 0.2346], ["Si", 0.5, 0.5, 0.2346], ["Si", 0.6667, 0.8333, 0.2346], ["Si", 0.5, 1.0, 0.2346], ["Si", 0.6667, 0.3333, 0.2346], ["Si", 0.8333, 0.6667, 0.2346], ["Si", 0.8333, 0.1667, 0.2346], ["C", 0.1667, 0.6667, 0.2493], ["C", 0.3333, 0.0, 0.2493], ["C", 0.1667, 0.1667, 0.2493], ["C", 0.3333, 0.5, 0.2493], ["C", 0.5, 0.8333, 0.2493], ["C", 0.5, 0.3333, 0.2493], ["C", 0.6667, 0.6667, 0.2493], ["C", 0.8333, 0.0, 0.2493], ["C", 0.6667, 0.1667, 0.2493], ["C", 0.8333, 0.5, 0.2493], ["C", 0.0, 0.8333, 0.2493], ["C", 0.0, 0.3333, 0.2493], ["H", 0.1667, 0.6667, 0.2742], ["H", 0.3333, 0.0, 0.2742], ["H", 0.1667, 0.1667, 0.2742], ["H", 0.3333, 0.5, 0.2742], ["H", 0.5, 0.8333, 0.2742], ["H", 0.5, 0.3333, 0.2742], ["H", 0.6667, 0.6667, 0.2742], ["H", 0.8333, 0.0, 0.2742], ["H", 0.6667, 0.1667, 0.2742], ["H", 0.8333, 0.5, 0.2742], ["H", 0.0, 0.8333, 0.2742], ["H", 0.0, 0.3333, 0.2742], ["O", 0.8346, 0.1658, 0.6774], ["O", 0.0079, 0.4584, 0.7794], ["O", 0.1714, 0.1477, 0.7269], ["O", 0.3294, 0.6633, 0.6767], ["O", 0.3918, 0.958, 0.9041], ["O", 0.0196, 0.362, 0.8445], ["Ga", 0.8802, 0.1748, 0.7176], ["Ga", 0.604, 0.436, 0.932], ["O", 0.4709, 0.8061, 0.7281], ["Ga", 0.9928, 0.6564, 0.704], ["O", 0.6707, 0.6562, 0.7266], ["O", 0.8384, 0.6771, 0.9622], ["Ga", 0.0458, 0.0036, 0.8791], ["O", 0.0122, 0.6615, 0.8058], ["O", 0.1911, 0.3523, 0.9607], ["O", 0.0459, 0.1923, 0.9063], ["O", 0.9636, 0.5623, 0.8639], ["Ga", 0.0391, 0.3566, 0.889], ["O", 0.5981, 0.7931, 0.7875], ["Ga", 0.9785, 0.6642, 0.94], ["Ti", 0.7009, 0.8996, 0.8692], ["O", 0.113, 0.1408, 0.8462], ["O", 0.4982, 0.5015, 0.6776], ["Ga", 0.5183, 0.8653, 0.9357], ["Ti", 0.4086, 0.9236, 0.8284], ["Ga", 0.5017, 0.661, 0.7071], ["O", 0.5429, 0.2665, 0.9072], ["Ti", 0.9241, 0.4638, 0.8246], ["O", 0.6675, 0.8126, 0.679], ["O", 0.3411, 0.3805, 0.9122], ["Ga", 0.6026, 0.2724, 0.816], ["O", 0.9987, 0.0409, 0.9588], ["O", 0.699, 0.7461, 0.8457], ["O", 0.324, 0.4958, 0.7233], ["O", 0.8781, 0.0048, 0.7313], ["O", 0.3098, 0.1634, 0.6768], ["O", 0.7325, 0.4382, 0.8382], ["O", 0.225, 0.2967, 0.7786], ["O", 0.3031, 0.8466, 0.7899], ["Ti", 0.3438, 0.8519, 0.7055], ["Ga", 0.7752, 0.519, 0.8772], ["Ga", 0.3123, 0.3178, 0.7043], ["O", 0.6219, 0.5361, 0.8922], ["O", 0.9961, 0.8274, 0.7222], ["O", 0.864, 0.9296, 0.897], ["Ti", 0.8563, 0.0686, 0.9266], ["O", 0.9964, 0.8388, 0.8526], ["Ga", 0.1098, 0.7608, 0.867], ["O", 0.4236, 0.2044, 0.796], ["O", 0.0904, 0.7851, 0.9087], ["O", 0.4642, 0.7077, 0.9083], ["O", 0.4745, 0.9744, 0.6761], ["O", 0.0473, 0.3484, 0.7285], ["Ga", 0.9807, 0.1824, 0.8297], ["Ga", 0.3303, 0.5298, 0.9336], ["O", 0.3895, 0.5401, 0.8497], ["O", 0.8034, 0.049, 0.8454], ["Ga", 0.1705, 0.9982, 0.7039], ["Ga", 0.2614, 0.1266, 0.8238], ["O", 0.6675, 0.3365, 0.9627], ["Ga", 0.7466, 0.1051, 0.7856], ["O", 0.9898, 0.9769, 0.6763], ["O", 0.555, 0.0044, 0.7923], ["O", 0.291, 0.6119, 0.7792], ["O", 0.0181, 0.5156, 0.6765], ["O", 0.2779, 0.9806, 0.8455], ["O", 0.1639, 0.8285, 0.6762], ["Ga", 0.1993, 0.2067, 0.9337], ["O", 0.6724, 0.8685, 0.9606], ["Ti", 0.5463, 0.6775, 0.8206], ["O", 0.4036, 0.2632, 0.8541], ["Ti", 0.4365, 0.1254, 0.881], ["O", 0.5099, 0.4998, 0.96], ["O", 0.7804, 0.274, 0.8071], ["O", 0.1784, 0.3435, 0.6756], ["Ti", 0.8445, 0.8469, 0.708], ["O", 0.4777, 0.9821, 0.9616], ["O", 0.2547, 0.7377, 0.8505], ["Ga", 0.9822, 0.8226, 0.8094], ["O", 0.9891, 0.5047, 0.9614], ["O", 0.1915, 0.5255, 0.9018], ["O", 0.8325, 0.5107, 0.7255], ["O", 0.655, 0.343, 0.6771], ["O", 0.1188, 0.0035, 0.7927], ["Ga", 0.2565, 0.9533, 0.9317], ["O", 0.1538, 0.6648, 0.7276], ["Ga", 0.8237, 0.3416, 0.9404], ["Ga", 0.1814, 0.4312, 0.7625], ["O", 0.7607, 0.1948, 0.746], ["O", 0.8367, 0.6641, 0.6769], ["O", 0.1549, 0.8239, 0.9634], ["O", 0.5247, 0.5228, 0.7919], ["O", 0.3485, 0.6727, 0.962], ["Ga", 0.436, 0.4262, 0.8744], ["O", 0.2133, 0.072, 0.9042], ["O", 0.8315, 0.1806, 0.9621], ["O", 0.5135, 0.829, 0.8459], ["O", 0.8587, 0.2609, 0.9066], ["O", 0.3074, 0.1417, 0.9601], ["Ga", 0.0678, 0.1013, 0.7641], ["O", 0.8427, 0.7758, 0.7815], ["O", 0.8172, 0.4996, 0.9183], ["O", 0.3084, 0.9697, 0.7258], ["O", 0.9343, 0.1339, 0.788], ["O", 0.5454, 0.1161, 0.8468], ["Ga", 0.1645, 0.4976, 0.6998], ["Ga", 0.1478, 0.6682, 0.776], ["Ga", 0.342, 0.6592, 0.8738], ["O", 0.4767, 0.3568, 0.7296], ["Ga", 0.8269, 0.3876, 0.7574], ["O", 0.6739, 0.9885, 0.9074], ["Ga", 0.7023, 0.6035, 0.7702], ["Ga", 0.6526, 0.4713, 0.7055], ["O", 0.6911, 0.4229, 0.7767], ["Ga", 0.4527, 0.8154, 0.7711], ["Ga", 0.4228, 0.3451, 0.7713]]}, "structure_after_r2scan": {"lattice_angstrom": [[9.228, 5.328, 0.0], [-9.228, 5.328, 0.0], [0.0, 0.0, 42.926]], "sites_fractional": [["Si", 0.0018, 0.5004, 0.6382], ["Si", 0.1666, 0.8322, 0.6373], ["Si", 0.9975, 0.9964, 0.638], ["Si", 0.1677, 0.3331, 0.6378], ["Si", 0.334, 0.6662, 0.6377], ["Si", 0.3303, 0.1655, 0.6382], ["Si", 0.5005, 0.4996, 0.638], ["Si", 0.667, 0.8305, 0.6394], ["Si", 0.4982, 0.9977, 0.639], ["Si", 0.6642, 0.3332, 0.6399], ["Si", 0.8336, 0.6647, 0.6381], ["Si", 0.8345, 0.1675, 0.6404], ["C", 0.1681, 0.6668, 0.6234], ["C", 0.3327, 1.0, 0.6239], ["C", 0.1639, 0.1648, 0.6237], ["C", 0.3344, 0.5003, 0.6235], ["C", 0.5015, 0.8322, 0.6243], ["C", 0.4975, 0.332, 0.624], ["C", 0.6673, 0.6655, 0.6239], ["C", 0.8317, 0.9989, 0.6249], ["C", 0.6662, 0.1661, 0.6256], ["C", 0.8338, 0.4984, 0.6243], ["C", 0.9998, 0.8314, 0.6234], ["C", 0.0005, 0.3333, 0.6244], ["Si", 0.1669, 0.6667, 0.5795], ["Si", 0.3333, 0.0003, 0.5798], ["Si", 0.1659, 0.1663, 0.5797], ["Si", 0.3337, 0.5002, 0.5796], ["Si", 0.5006, 0.8331, 0.58], ["Si", 0.4994, 0.3329, 0.58], ["Si", 0.6668, 0.6664, 0.5798], ["Si", 0.8326, 0.9997, 0.5803], ["Si", 0.6666, 0.1666, 0.5807], ["Si", 0.8334, 0.4995, 0.5801], ["Si", 0.9999, 0.8328, 0.5796], ["Si", 0.9998, 0.3331, 0.5801], ["C", 0.1667, 0.5, 0.5652], ["C", 0.3333, 0.8333, 0.5652], ["C", 0.1667, 1.0, 0.5652], ["C", 0.3333, 0.3333, 0.5652], ["C", 0.5, 0.6667, 0.5652], ["C", 0.5, 0.1667, 0.5652], ["C", 0.6667, 0.5, 0.5652], ["C", 0.8333, 0.8333, 0.5652], ["C", 0.6667, 1.0, 0.5652], ["C", 0.8333, 0.3333, 0.5652], ["C", 0.0, 0.6667, 0.5652], ["C", 0.0, 0.1667, 0.5652], ["Si", 0.1667, 0.5, 0.5211], ["Si", 0.3333, 0.8333, 0.5211], ["Si", 0.1667, 1.0, 0.5211], ["Si", 0.3333, 0.3333, 0.5211], ["Si", 0.5, 0.6667, 0.5211], ["Si", 0.5, 0.1667, 0.5211], ["Si", 0.6667, 0.5, 0.5211], ["Si", 0.8333, 0.8333, 0.5211], ["Si", 0.6667, 1.0, 0.5211], ["Si", 0.8333, 0.3333, 0.5211], ["Si", 0.0, 0.6667, 0.5211], ["Si", 0.0, 0.1667, 0.5211], ["C", 0.1667, 0.6667, 0.5064], ["C", 0.3333, 0.0, 0.5064], ["C", 0.1667, 0.1667, 0.5064], ["C", 0.3333, 0.5, 0.5064], ["C", 0.5, 0.8333, 0.5064], ["C", 0.5, 0.3333, 0.5064], ["C", 0.6667, 0.6667, 0.5064], ["C", 0.8333, 0.0, 0.5064], ["C", 0.6667, 0.1667, 0.5064], ["C", 0.8333, 0.5, 0.5064], ["C", 0.0, 0.8333, 0.5064], ["C", 0.0, 0.3333, 0.5064], ["Si", 0.1667, 0.6667, 0.4624], ["Si", 0.3333, 0.0, 0.4624], ["Si", 0.1667, 0.1667, 0.4624], ["Si", 0.3333, 0.5, 0.4624], ["Si", 0.5, 0.8333, 0.4624], ["Si", 0.5, 0.3333, 0.4624], ["Si", 0.6667, 0.6667, 0.4624], ["Si", 0.8333, 0.0, 0.4624], ["Si", 0.6667, 0.1667, 0.4624], ["Si", 0.8333, 0.5, 0.4624], ["Si", 0.0, 0.8333, 0.4624], ["Si", 0.0, 0.3333, 0.4624], ["C", 1.0, 0.5, 0.4479], ["C", 0.1667, 0.8333, 0.4479], ["C", 0.0, 0.0, 0.4479], ["C", 0.1667, 0.3333, 0.4479], ["C", 0.3333, 0.6667, 0.4479], ["C", 0.3333, 0.1667, 0.4479], ["C", 0.5, 0.5, 0.4479], ["C", 0.6667, 0.8333, 0.4479], ["C", 0.5, 1.0, 0.4479], ["C", 0.6667, 0.3333, 0.4479], ["C", 0.8333, 0.6667, 0.4479], ["C", 0.8333, 0.1667, 0.4479], ["Si", 1.0, 0.5, 0.4038], ["Si", 0.1667, 0.8333, 0.4038], ["Si", 0.0, 0.0, 0.4038], ["Si", 0.1667, 0.3333, 0.4038], ["Si", 0.3333, 0.6667, 0.4038], ["Si", 0.3333, 0.1667, 0.4038], ["Si", 0.5, 0.5, 0.4038], ["Si", 0.6667, 0.8333, 0.4038], ["Si", 0.5, 1.0, 0.4038], ["Si", 0.6667, 0.3333, 0.4038], ["Si", 0.8333, 0.6667, 0.4038], ["Si", 0.8333, 0.1667, 0.4038], ["C", 0.1667, 0.6667, 0.3891], ["C", 0.3333, 0.0, 0.3891], ["C", 0.1667, 0.1667, 0.3891], ["C", 0.3333, 0.5, 0.3891], ["C", 0.5, 0.8333, 0.3891], ["C", 0.5, 0.3333, 0.3891], ["C", 0.6667, 0.6667, 0.3891], ["C", 0.8333, 0.0, 0.3891], ["C", 0.6667, 0.1667, 0.3891], ["C", 0.8333, 0.5, 0.3891], ["C", 0.0, 0.8333, 0.3891], ["C", 0.0, 0.3333, 0.3891], ["H", 0.1667, 0.6667, 0.3642], ["H", 0.3333, 0.0, 0.3642], ["H", 0.1667, 0.1667, 0.3642], ["H", 0.3333, 0.5, 0.3642], ["H", 0.5, 0.8333, 0.3642], ["H", 0.5, 0.3333, 0.3642], ["H", 0.6667, 0.6667, 0.3642], ["H", 0.8333, 0.0, 0.3642], ["H", 0.6667, 0.1667, 0.3642], ["H", 0.8333, 0.5, 0.3642], ["H", 0.0, 0.8333, 0.3642], ["H", 0.0, 0.3333, 0.3642], ["Si", 0.9988, 0.5, 0.0007], ["Si", 0.1648, 0.8322, 0.0017], ["Si", 0.9991, 0.0065, 0.9977], ["Si", 0.1709, 0.3362, 0.9997], ["Si", 0.3365, 0.6674, 0.0005], ["Si", 0.328, 0.1606, 0.9991], ["Si", 0.503, 0.5001, 0.9989], ["Si", 0.6683, 0.8391, 0.9984], ["Si", 0.4968, 0.9955, 0.9996], ["Si", 0.6653, 0.3323, 0.0016], ["Si", 0.834, 0.6696, 0.9997], ["Si", 0.8321, 0.1665, 0.001], ["C", 0.1669, 0.6654, 0.0146], ["C", 0.3325, 0.9989, 0.0147], ["C", 0.1664, 0.1679, 0.0141], ["C", 0.3363, 0.5008, 0.0144], ["C", 0.501, 0.8333, 0.015], ["C", 0.497, 0.3307, 0.0137], ["C", 0.6669, 0.6693, 0.0132], ["C", 0.8338, 0.0015, 0.0144], ["C", 0.6646, 0.165, 0.0146], ["C", 0.8328, 0.501, 0.0151], ["C", 0.9998, 0.838, 0.014], ["C", 0.0015, 0.3342, 0.014], ["Si", 0.1667, 0.6661, 0.0587], ["Si", 0.3333, 0.0, 0.0586], ["Si", 0.1663, 0.1665, 0.0582], ["Si", 0.3343, 0.5001, 0.0584], ["Si", 0.5005, 0.8332, 0.0586], ["Si", 0.4989, 0.3326, 0.0583], ["Si", 0.6664, 0.6674, 0.0579], ["Si", 0.8335, 0.9998, 0.0584], ["Si", 0.666, 0.1658, 0.0586], ["Si", 0.8333, 0.5004, 0.0588], ["Si", 0.9996, 0.8349, 0.0582], ["Si", 0.0005, 0.3334, 0.0585], ["C", 0.1667, 0.5, 0.0732], ["C", 0.3333, 0.8333, 0.0732], ["C", 0.1667, 1.0, 0.0732], ["C", 0.3333, 0.3333, 0.0732], ["C", 0.5, 0.6667, 0.0732], ["C", 0.5, 0.1667, 0.0732], ["C", 0.6667, 0.5, 0.0732], ["C", 0.8333, 0.8333, 0.0732], ["C", 0.6667, 1.0, 0.0732], ["C", 0.8333, 0.3333, 0.0732], ["C", 0.0, 0.6667, 0.0732], ["C", 0.0, 0.1667, 0.0732], ["Si", 0.1667, 0.5, 0.1173], ["Si", 0.3333, 0.8333, 0.1173], ["Si", 0.1667, 1.0, 0.1173], ["Si", 0.3333, 0.3333, 0.1173], ["Si", 0.5, 0.6667, 0.1173], ["Si", 0.5, 0.1667, 0.1173], ["Si", 0.6667, 0.5, 0.1173], ["Si", 0.8333, 0.8333, 0.1173], ["Si", 0.6667, 1.0, 0.1173], ["Si", 0.8333, 0.3333, 0.1173], ["Si", 0.0, 0.6667, 0.1173], ["Si", 0.0, 0.1667, 0.1173], ["C", 0.1667, 0.6667, 0.132], ["C", 0.3333, 0.0, 0.132], ["C", 0.1667, 0.1667, 0.132], ["C", 0.3333, 0.5, 0.132], ["C", 0.5, 0.8333, 0.132], ["C", 0.5, 0.3333, 0.132], ["C", 0.6667, 0.6667, 0.132], ["C", 0.8333, 0.0, 0.132], ["C", 0.6667, 0.1667, 0.132], ["C", 0.8333, 0.5, 0.132], ["C", 0.0, 0.8333, 0.132], ["C", 0.0, 0.3333, 0.132], ["Si", 0.1667, 0.6667, 0.176], ["Si", 0.3333, 0.0, 0.176], ["Si", 0.1667, 0.1667, 0.176], ["Si", 0.3333, 0.5, 0.176], ["Si", 0.5, 0.8333, 0.176], ["Si", 0.5, 0.3333, 0.176], ["Si", 0.6667, 0.6667, 0.176], ["Si", 0.8333, 0.0, 0.176], ["Si", 0.6667, 0.1667, 0.176], ["Si", 0.8333, 0.5, 0.176], ["Si", 0.0, 0.8333, 0.176], ["Si", 0.0, 0.3333, 0.176], ["C", 1.0, 0.5, 0.1905], ["C", 0.1667, 0.8333, 0.1905], ["C", 0.0, 0.0, 0.1905], ["C", 0.1667, 0.3333, 0.1905], ["C", 0.3333, 0.6667, 0.1905], ["C", 0.3333, 0.1667, 0.1905], ["C", 0.5, 0.5, 0.1905], ["C", 0.6667, 0.8333, 0.1905], ["C", 0.5, 1.0, 0.1905], ["C", 0.6667, 0.3333, 0.1905], ["C", 0.8333, 0.6667, 0.1905], ["C", 0.8333, 0.1667, 0.1905], ["Si", 1.0, 0.5, 0.2346], ["Si", 0.1667, 0.8333, 0.2346], ["Si", 0.0, 0.0, 0.2346], ["Si", 0.1667, 0.3333, 0.2346], ["Si", 0.3333, 0.6667, 0.2346], ["Si", 0.3333, 0.1667, 0.2346], ["Si", 0.5, 0.5, 0.2346], ["Si", 0.6667, 0.8333, 0.2346], ["Si", 0.5, 1.0, 0.2346], ["Si", 0.6667, 0.3333, 0.2346], ["Si", 0.8333, 0.6667, 0.2346], ["Si", 0.8333, 0.1667, 0.2346], ["C", 0.1667, 0.6667, 0.2493], ["C", 0.3333, 0.0, 0.2493], ["C", 0.1667, 0.1667, 0.2493], ["C", 0.3333, 0.5, 0.2493], ["C", 0.5, 0.8333, 0.2493], ["C", 0.5, 0.3333, 0.2493], ["C", 0.6667, 0.6667, 0.2493], ["C", 0.8333, 0.0, 0.2493], ["C", 0.6667, 0.1667, 0.2493], ["C", 0.8333, 0.5, 0.2493], ["C", 0.0, 0.8333, 0.2493], ["C", 0.0, 0.3333, 0.2493], ["H", 0.1667, 0.6667, 0.2742], ["H", 0.3333, 0.0, 0.2742], ["H", 0.1667, 0.1667, 0.2742], ["H", 0.3333, 0.5, 0.2742], ["H", 0.5, 0.8333, 0.2742], ["H", 0.5, 0.3333, 0.2742], ["H", 0.6667, 0.6667, 0.2742], ["H", 0.8333, 0.0, 0.2742], ["H", 0.6667, 0.1667, 0.2742], ["H", 0.8333, 0.5, 0.2742], ["H", 0.0, 0.8333, 0.2742], ["H", 0.0, 0.3333, 0.2742], ["O", 0.8427, 0.1738, 0.6778], ["O", 0.9829, 0.4671, 0.7807], ["O", 0.1677, 0.1471, 0.7258], ["O", 0.333, 0.6643, 0.677], ["O", 0.3907, 0.9426, 0.9061], ["O", 0.0127, 0.3525, 0.8451], ["Ga", 0.8916, 0.1851, 0.7179], ["Ga", 0.6021, 0.4269, 0.9329], ["O", 0.4716, 0.8049, 0.7284], ["Ga", 0.9966, 0.66, 0.7035], ["O", 0.6688, 0.6623, 0.7263], ["O", 0.8381, 0.67, 0.962], ["Ga", 0.047, 0.007, 0.8796], ["O", 0.0383, 0.6759, 0.8102], ["O", 0.19, 0.3458, 0.9612], ["O", 0.0413, 0.1746, 0.9061], ["O", 0.9624, 0.5629, 0.8635], ["Ga", 0.0344, 0.3403, 0.8894], ["O", 0.5945, 0.7562, 0.7854], ["Ga", 0.9768, 0.6546, 0.9397], ["Ti", 0.7082, 0.8858, 0.8694], ["O", 0.1279, 0.147, 0.8466], ["O", 0.5007, 0.5026, 0.6771], ["Ga", 0.5118, 0.8536, 0.9363], ["Ti", 0.4146, 0.9097, 0.8294], ["Ga", 0.5058, 0.6669, 0.7047], ["O", 0.5357, 0.2516, 0.9091], ["Ti", 0.9227, 0.4591, 0.8245], ["O", 0.668, 0.8149, 0.6783], ["O", 0.3368, 0.3654, 0.9127], ["Ga", 0.5956, 0.2536, 0.8239], ["O", 0.9986, 0.0354, 0.9593], ["O", 0.6945, 0.7232, 0.8471], ["O", 0.3348, 0.4992, 0.7226], ["O", 0.8673, 0.0035, 0.7297], ["O", 0.3116, 0.1619, 0.6766], ["O", 0.7313, 0.4337, 0.8388], ["O", 0.2525, 0.2921, 0.7784], ["O", 0.3169, 0.8375, 0.7907], ["Ti", 0.3472, 0.8553, 0.706], ["Ga", 0.7768, 0.5204, 0.8773], ["Ga", 0.3187, 0.3166, 0.7031], ["O", 0.6172, 0.5226, 0.8935], ["O", 0.9978, 0.8296, 0.7217], ["O", 0.8623, 0.9149, 0.8982], ["Ti", 0.8465, 0.0522, 0.9279], ["O", 0.9997, 0.8446, 0.8529], ["Ga", 0.1107, 0.7593, 0.865], ["O", 0.4371, 0.1873, 0.7972], ["O", 0.0904, 0.7737, 0.9081], ["O", 0.4603, 0.6931, 0.9093], ["O", 0.4757, 0.975, 0.6764], ["O", 0.0613, 0.3536, 0.7312], ["Ga", 0.9895, 0.1792, 0.8293], ["Ga", 0.3316, 0.5175, 0.9352], ["O", 0.3825, 0.5237, 0.8518], ["O", 0.8189, 0.0343, 0.846], ["Ga", 0.1695, 0.9977, 0.7032], ["Ga", 0.2702, 0.1206, 0.824], ["O", 0.6675, 0.3319, 0.963], ["Ga", 0.7589, 0.1177, 0.7839], ["O", 0.993, 0.9793, 0.6761], ["O", 0.5746, 0.9881, 0.7933], ["O", 0.2849, 0.5976, 0.7806], ["O", 0.0212, 0.5163, 0.6768], ["O", 0.2827, 0.9711, 0.846], ["O", 0.1653, 0.8285, 0.6765], ["Ga", 0.1945, 0.1952, 0.9351], ["O", 0.6753, 0.8673, 0.9604], ["Ti", 0.5369, 0.6567, 0.8233], ["O", 0.4195, 0.2553, 0.8537], ["Ti", 0.4338, 0.108, 0.8834], ["O", 0.5056, 0.494, 0.9601], ["O", 0.7705, 0.2698, 0.8078], ["O", 0.1813, 0.3455, 0.6761], ["Ti", 0.8454, 0.8507, 0.7075], ["O", 0.4804, 0.977, 0.962], ["O", 0.2638, 0.7348, 0.8531], ["Ga", 0.9878, 0.8212, 0.8096], ["O", 0.9877, 0.4975, 0.9616], ["O", 0.1848, 0.5077, 0.9035], ["O", 0.8357, 0.5126, 0.7234], ["O", 0.6558, 0.3428, 0.6769], ["O", 0.1276, 0.0024, 0.7935], ["Ga", 0.248, 0.9385, 0.9314], ["O", 0.1581, 0.6661, 0.7277], ["Ga", 0.8234, 0.3341, 0.9407], ["Ga", 0.2238, 0.4305, 0.7601], ["O", 0.7676, 0.206, 0.7455], ["O", 0.8357, 0.6655, 0.6767], ["O", 0.1517, 0.8153, 0.9636], ["O", 0.5162, 0.5039, 0.7968], ["O", 0.3501, 0.6675, 0.9622], ["Ga", 0.4329, 0.4094, 0.8754], ["O", 0.2158, 0.0635, 0.9041], ["O", 0.8297, 0.1739, 0.9624], ["O", 0.5188, 0.8152, 0.8454], ["O", 0.8554, 0.2472, 0.9075], ["O", 0.3037, 0.1346, 0.9608], ["Ga", 0.0899, 0.1102, 0.7655], ["O", 0.8557, 0.7762, 0.7806], ["O", 0.8164, 0.4898, 0.918], ["O", 0.3076, 0.9709, 0.7261], ["O", 0.9482, 0.1419, 0.7873], ["O", 0.5501, 0.0952, 0.8506], ["Ga", 0.1662, 0.4991, 0.7005], ["Ga", 0.1489, 0.6607, 0.7763], ["Ga", 0.3322, 0.6398, 0.8763], ["O", 0.4804, 0.3528, 0.728], ["Ga", 0.8138, 0.3954, 0.7567], ["O", 0.6698, 0.9714, 0.907], ["Ga", 0.6836, 0.6286, 0.7711], ["Ga", 0.657, 0.4751, 0.7045], ["O", 0.6784, 0.4368, 0.7728], ["Ga", 0.4648, 0.8087, 0.7715], ["Ga", 0.4642, 0.3377, 0.7714]]}, "definitions": "The barrier for holes is the channel's valence edge less the insulator's, and that for electrons is the insulator's conduction edge less the channel's. By our own rule, the glass's valence edge passes over one filled level for every 20 anions, which in oxides usually puts it 0.2 to 0.7 eV under the highest, and with nitrogen can put it further. Its conduction edge passes over up to as many empty levels that are spread over fewer than ten atoms.", "run_times": ["r²SCAN and HSE06 on the channel's crystal (8 atoms): 8 s on 16 vCPUs (Intel Xeon).", "melt, quench and vibrations of the glass with PET-MAD, 6 runs (117 atoms): 940 to 2,335 s each on 4 vCPUs (AMD EPYC, Intel Xeon).", "r²SCAN relaxation of the glass in the DFT code, 6 runs (117 atoms): 275 to 607 s each on 16 vCPUs (Intel Xeon).", "levels of the glass in the DFT code, once with HSE06 and twice with dielectric-dependent PBE0, 6 runs (117 atoms): 354 to 518 s each on 16 vCPUs (AMD EPYC, Intel Xeon).", "melt and quench of the insulator on the channel with PET-MAD, 10 runs (284 atoms): 1,188 to 1,996 s each on 16 vCPUs (AMD EPYC).", "r²SCAN relaxation of the stack in the DFT code, 10 runs (380 atoms): 210 to 514 s each on 16 vCPUs (Intel Xeon)."]}